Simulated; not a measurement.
{"formula": "Pd2PtBi", "space_group": "P4/mmm", "property": "orbital make-up of the electronic states", "method": {"name": "r²SCAN, with Löwdin's projections of the states", "program": "our DFT code", "known_error": "In our tests on 61 crystals, our DFT code and VASP agreed within 0.05 eV on a centre and 1 point on a share nine times in ten, but another choice of orbitals often changes a share by 10 to 60% of itself, and typically moves a centre by 0.1 eV, or by 0.3 for an early metal's d and 0.7 for a metal's p."}, "notes": ["Our DFT code projects the states on free atoms' orbitals, made orthogonal by Löwdin's method, and our own script averages over energy, so counts and shares are approximate.", "A shell's centre is the mean energy of the middle 80% of its filled states, over all its element's atoms, and its marks are the means around their 10% and 90% points. Its count includes its share of the bonds, so a formally empty shell has one too.", "Energies are from the Fermi level, and states are counted down to −12 eV, or −17 for Bi 6s and Bi 6p. A shell may have gaps between its marks, so its centre is a mean and needn't be a level. Weight in a distant band can pull a mark far out, and the centre too.", "Densities of states are of both spins, and are converged to about 5%, except beside narrow peaks and in dips. Those at the Fermi level are averaged over about 0.1 eV, so beside a steep edge they take in its tail.", "The rest of the states lies in shells that aren't named, such as most elements' outer s, or in no orbital, as between the atoms. Most metals' empty p shells aren't projected on, so their neighbours' counts and shares take in part of that weight.", "These states are calculated without spin–orbit coupling, which would split Bi 6p and Pt 5d."], "values": {"filled_shells": {"Pd 4d": {"electrons_per_atom": 9.3, "centre_eV": -2.95, "lower_mark_eV": -4.9, "upper_mark_eV": -1.3}, "Pt 5d": {"electrons_per_atom": 9.1, "centre_eV": -3.12, "lower_mark_eV": -5.1, "upper_mark_eV": -1.3}, "Bi 6s": {"electrons_per_atom": 1.8, "centre_eV": -11.48, "lower_mark_eV": -12.9, "upper_mark_eV": -2.6}, "Bi 6p": {"electrons_per_atom": 2.9, "centre_eV": -5.0, "lower_mark_eV": -6.7, "upper_mark_eV": -1.5}}, "states_at_the_fermi_level_per_eV_per_atom": 0.87, "mean_states_per_eV_per_atom_in_ranges_from_the_fermi_level": {"−1.5 to 0 eV": 0.61, "−0.3 to 0 eV": 0.61, "0 to 0.3 eV": 0.85, "0 to 1.5 eV": 0.48}, "shares_at_the_fermi_level_percent": {"Pd 4d": 40, "Bi 6p": 25, "Pt 5d": 18, "Bi 6s": 3, "the rest": 15}, "states_at_the_fermi_level_per_eV_per_atom_of_its_element": {"Pd 4d": 0.69, "Pt 5d": 0.61, "Bi 6s": 0.11, "Bi 6p": 0.86}}, "structure": {"cell": {"a": 4.118, "c": 4.1}, "sites": [["Pd", "2e", 0, 0.5, 0.5], ["Pt", "1a", 0, 0, 0], ["Bi", "1c", 0.5, 0.5, 0]], "relaxed_in": "r²SCAN", "starting_structure": "a calculated one from the Alexandria database"}, "ground_state": {"method": "r²SCAN", "program": "our DFT code", "energy_above_hull_meV_per_atom": 67, "magnetic_order": "none"}, "notes_on_the_results": {"notes": ["Within 1.5 eV of the Fermi level the density of states, per eV and atom and averaged over about 0.1 eV, is highest (1.11) at the lower end of that range. Within 1.5 eV of the Fermi level it is lowest (0.29) at −0.35 eV."]}, "run_times": {"this_property": ["Our DFT code, r²SCAN single point with density of states (4 atoms, 9×9×9 k-mesh, 16×16×16 k-mesh for the density of states): 18 s on 4 vCPUs (AMD EPYC)."]}}